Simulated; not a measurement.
{"formula": "Mg5PdZn2", "space_group": "I4/mcm", "property": "plasma frequency and Fermi velocity", "method": {"name": "r²SCAN", "program": "The DFT code and BoltzTraP2 26.3.1", "known_error": "In our tests on 28 metals, its plasma frequencies missed the measured ones by 13% in the median and were mostly too high, most of all in the magnets Fe and FeSn, at 1.7 and 2.6 times the measured."}, "notes": ["BoltzTraP2 interpolated the bands from 3434 irreducible k-points. The sums over the Fermi surface are at 300 K, without spin–orbit coupling. The plasma frequency is Drude's, unscreened. All electrons are taken to have one mean free path λ, which isn't calculated. Correlations that make electrons heavier are left out."], "values": {"plasma_frequency_eV": 5.49, "rms_fermi_velocity_1e5_m_per_s": 7.93, "resistivity_times_mean_free_path_1e-16_ohm_m2": 14.0, "lowest_plasma_frequency_eV": 5.46, "highest_plasma_frequency_eV": 5.55, "resistivity_times_mean_free_path_along_best_axis_1e-16_ohm_m2": 13.8, "resistivity_times_mean_free_path_along_worst_axis_1e-16_ohm_m2": 14.2}, "structure": {"cell": {"a": 6.949, "c": 12.323}, "sites": [["Mg", "4c", 0, 0, 0], ["Mg", "16l", 0.17, 0.67, 0.1529], ["Pd", "4a", 0, 0, 0.25], ["Zn", "8h", 0.3746, 0.8746, 0]], "relaxed_in": "r²SCAN", "starting_structure": "a calculated one from the Alexandria database"}, "ground_state": {"method": "r²SCAN", "program": "dft", "energy_above_hull_meV_per_atom": 67, "magnetic_order": "none"}, "notes_on_the_results": {"notes": ["The plasma frequency is 5.46 eV in the ab plane and 5.55 along c, with a root mean square of 5.49. On their own k-mesh, these sums have 0.34 states per eV and atom at the Fermi level.", "The resistivity times λ is 14.2 × 10⁻¹⁶ Ω m² in the ab plane and 13.8 along c, with a harmonic mean of 14.0."]}, "run_times": {"this_property": ["r²SCAN single point with band energies, 13 runs (16 atoms, 144 k-points): from 7 s (bands at 30 k-points) to 53 s (bands at 1,145 k-points) on 16 vCPUs, summing to 6.4 min.", "BoltzTraP2, band interpolation and Boltzmann transport, 5 runs (16 atoms): from 5 s (7 bands, 30 irreducible k-points) to 19 s (9 bands, 1,221 irreducible k-points) on 4 vCPUs (AMD EPYC), summing to 51 s.", "BoltzTraP2, band interpolation and Boltzmann transport (16 atoms, 9 bands, 3,434 irreducible k-points): 84 s on 32 vCPUs (AMD EPYC).", "Together these used 2.5 vCPU-hours."]}}